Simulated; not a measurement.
{"formula": "V4GaC2S", "space_group": "P-6m2", "property": "magnetic ground state among collinear orders", "method": {"name": "r²SCAN", "program": "dft", "known_error": "On metals of V to Ni other than oxides and halides in our tests, it told rightly whether a magnet has a net moment or is an antiferromagnet in 82 of 96, made strong magnets' net moments 14% too large on average, and gave moments to 13 of 22 that have no magnetic order. Its competing phases and elements may have used any of our builds. Put on one zero, their energies agreed within 0.13 meV per atom in nine of ten, but about one magnetic run in fifty ended in another state."}, "structure": {"cell": {"a": 3.018, "c": 11.665}, "sites": [["V", "2g", 0, 0, 0.359], ["V", "2h", "1/3", "2/3", 0.1778], ["Ga", "1a", 0, 0, 0], ["C", "2i", "2/3", "1/3", 0.2643], ["S", "1d", "1/3", "2/3", 0.5]], "relaxed_in": "r²SCAN", "starting_structure": "a calculated one from the Open Quantum Materials Database"}, "values": {"magnetic_order": "none", "kind_of_order_is_decided_in_this_method": true, "net_moment_μB_per_formula_unit": 0.0}, "ground_state": {"method": "r²SCAN", "program": "dft", "energy_above_hull_meV_per_atom": 73}, "notes_on_the_results": {"notes": ["No lower state came from starting with parallel or opposed spins. The first, coarse run had moments, which died in the relaxation."]}}